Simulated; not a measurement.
{"material": "amorphous Zn₀.₉Hf₀.₁O₀.₈N₀.₂ on Ge", "family": "amorphous insulators on silicon, germanium and other cubic channels", "design": {"channel": "Ge", "host": "Zn", "guest": "Hf", "share": 0.1, "nitrogen": 0.2}, "what": "one cell of amorphous Zn₀.₉Hf₀.₁O₀.₈N₀.₂", "formula": "Hf7Zn63N14O56", "method": "Quenched from the melt with the learned potential PET-MAD, which also gave the vibrations, and relaxed with its cell in r²SCAN (our DFT code). The gap with vibrations is from one snapshot, so its difference from the gap at rest is noisy. A gap is at Γ. It passes over one filled level for every 20 anions, and up to as many empty ones that are spread over fewer than ten atoms. The optical permittivity is from r²SCAN in VASP.", "check_against_measurements": {"summary": "This method failed its check, against internal photoemission from one group on 12 channels and photoemission from seven groups on silicon. Between channels, a change in the insulator's conduction edge over the channel's valence edge was 0.68 eV off (root mean square), where 0.5 was allowed and predicting no change gives 0.70. A change of insulator was 0.69 eV off for electrons, against 0.64, and 0.87 for holes, against 0.92. Without silica, both were about twice as far off as predicting no change. Against internal photoemission, the conduction edges of insulators other than silica lay 0.5 eV too low on silicon, on average, and 0.5 eV too high on germanium. Barriers for holes were 0.7 eV too high on average, and Al₂O₃'s and HfO₂'s on silicon 0.9 to 2.3 eV too high. Nine of the alloy channels weren't compared, SiGe among them. The channel's gap, which the barrier for electrons subtracts, is unchecked, as are the density, the permittivity and the bonds.", "properties": {}}, "caveats": ["By our own rule, a cell is partly crystallised if its cations' strongest Bragg peak is over half a perfect crystal's. Glassy ones have 0.15 to 0.4 of it, and some lie between.", "The hybrid's gaps of these glasses can miss those of real films by about 2 eV either way. Silica's is 9.9 eV against a measured 8.9 (Afanas'ev and Stesmans, 2000)."], "quench_ps": 15.0, "partly_crystallised": false, "density_g_cm3": 5.767, "optical_permittivity_zz": 4.414, "gap_ev": {"r2scan": 1.163, "hse06": 2.146, "dielectric_dependent_pbe0": 2.668, "dielectric_dependent_pbe0_with_vibrations": 2.621}, "cations": {"Hf": {"anions_around": 5.429, "median_bond_angstrom": 2.08}, "Zn": {"anions_around": 3.73, "median_bond_angstrom": 1.986}}, "largest_force_left_ev_angstrom": 0.012, "structure_from_learned_potential": {"lattice_angstrom": [[12.283, 0.0, 0.0], [0.0, 12.283, 0.0], [0.0, 0.0, 12.283]], "sites_fractional": [["N", 0.4545, 0.2603, 0.8193], ["O", 0.3998, 0.7782, 0.7748], ["Zn", 0.2143, 0.4972, 0.7877], ["Zn", 0.0817, 0.2011, 0.257], ["O", 0.8822, 0.2626, 0.9261], ["Zn", 0.9657, 0.5168, 0.8911], ["O", 0.7432, 0.3755, 0.1453], ["O", 0.3886, 0.7245, 0.2818], ["O", 0.2624, 0.3626, 0.7112], ["O", 0.3625, 0.1353, 0.0553], ["Zn", 0.688, 0.7169, 0.0092], ["O", 0.7821, 0.5566, 0.3003], ["O", 0.6113, 0.5554, 0.4802], ["Zn", 0.0854, 0.7194, 0.3157], ["Zn", 0.5426, 0.3898, 0.8253], ["Zn", 0.7077, 0.2166, 0.1423], ["Zn", 0.7767, 0.5633, 0.7034], ["O", 0.233, 0.183, 0.5176], ["Zn", 0.3312, 0.7108, 0.6544], ["O", 0.0228, 0.7421, 0.6532], ["Zn", 0.9119, 0.7757, 0.1269], ["Zn", 0.5744, 0.0381, 0.1665], ["O", 0.836, 0.6282, 0.5546], ["Zn", 0.3051, 0.8081, 0.8887], ["N", 0.2036, 0.6398, 0.3938], ["Zn", 0.0188, 0.0776, 0.6744], ["Zn", 0.2771, 0.6103, 0.2535], ["N", 0.9857, 0.0382, 0.8173], ["Zn", 0.2813, 0.9755, 0.2765], ["O", 0.2639, 0.5729, 0.6485], ["Zn", 0.718, 0.7051, 0.2526], ["Zn", 0.5594, 0.6701, 0.5813], ["O", 0.8219, 0.8526, 0.6847], ["N", 0.0269, 0.0015, 0.535], ["Zn", 0.3877, 0.9747, 0.0308], ["O", 0.9158, 0.9097, 0.0353], ["Hf", 0.8888, 0.7756, 0.5529], ["O", 0.6491, 0.6367, 0.7011], ["O", 0.2212, 0.1155, 0.2379], ["Zn", 0.9541, 0.3175, 0.0533], ["O", 0.4578, 0.5201, 0.784], ["Zn", 0.0512, 0.9561, 0.9259], ["Zn", 0.4477, 0.7908, 0.1442], ["O", 0.6691, 0.4582, 0.8931], ["Zn", 0.4934, 0.3515, 0.2187], ["O", 0.4126, 0.0414, 0.6481], ["Zn", 0.0488, 0.3706, 0.4366], ["O", 0.1972, 0.3944, 0.3783], ["N", 0.0719, 0.4611, 0.5589], ["Zn", 0.8605, 0.2584, 0.4229], ["Zn", 0.135, 0.4064, 0.0257], ["Zn", 0.0159, 0.5695, 0.6604], ["Zn", 0.5053, 0.8946, 0.3311], ["Zn", 0.2149, 0.3846, 0.2212], ["Zn", 0.8622, 0.0278, 0.5263], ["O", 0.1494, 0.8218, 0.9008], ["Zn", 0.5936, 0.917, 0.9169], ["N", 0.0624, 0.735, 0.1597], ["Zn", 0.7684, 0.5096, 0.4698], ["Zn", 0.5147, 0.6453, 0.3666], ["Hf", 0.2195, 0.5132, 0.4966], ["N", 0.9818, 0.4824, 0.0419], ["Hf", 0.7305, 0.2319, 0.6177], ["O", 0.0252, 0.2426, 0.6848], ["O", 0.9941, 0.784, 0.4298], ["Zn", 0.0446, 0.9294, 0.3842], ["O", 0.955, 0.0098, 0.2873], ["O", 0.1712, 0.2001, 0.9026], ["N", 0.6213, 0.7662, 0.8835], ["Zn", 0.639, 0.3757, 0.0177], ["Zn", 0.536, 0.6484, 0.8224], ["Zn", 0.0839, 0.5924, 0.1087], ["Hf", 0.5893, 0.1671, 0.3955], ["O", 0.4191, 0.6911, 0.5101], ["O", 0.8005, 0.8399, 0.2338], ["Zn", 0.0143, 0.1926, 0.8503], ["Zn", 0.8432, 0.9831, 0.7772], ["O", 0.5582, 0.1888, 0.2194], ["Zn", 0.3819, 0.159, 0.2225], ["O", 0.1832, 0.87, 0.3363], ["Zn", 0.8469, 0.5176, 0.1364], ["Zn", 0.3551, 0.062, 0.508], ["Zn", 0.7738, 0.9724, 0.0377], ["Zn", 0.6805, 0.4416, 0.2812], ["O", 0.3502, 0.3105, 0.2544], ["O", 0.6102, 0.3291, 0.3715], ["O", 0.5824, 0.193, 0.5642], ["O", 0.6244, 0.9304, 0.0741], ["Zn", 0.1651, 0.8292, 0.0818], ["Zn", 0.649, 0.8596, 0.4947], ["Hf", 0.3004, 0.7806, 0.4286], ["Zn", 0.1665, 0.2796, 0.6295], ["O", 0.3754, 0.4199, 0.5069], ["N", 0.2318, 0.5203, 0.1366], ["O", 0.5795, 0.7034, 0.1365], ["Zn", 0.0892, 0.135, 0.4725], ["Zn", 0.4735, 0.1712, 0.6964], ["Zn", 0.0049, 0.9867, 0.1444], ["O", 0.2522, 0.4213, 0.9244], ["Hf", 0.1969, 0.1429, 0.054], ["O", 0.377, 0.9317, 0.4145], ["Zn", 0.3886, 0.453, 0.6638], ["N", 0.8944, 0.4813, 0.7541], ["O", 0.7639, 0.132, 0.4229], ["Zn", 0.1034, 0.8714, 0.5863], ["Zn", 0.0836, 0.7412, 0.7952], ["O", 0.6071, 0.7754, 0.3654], ["O", 0.8161, 0.1017, 0.6519], ["O", 0.5792, 0.8387, 0.6272], ["N", 0.1356, 0.9909, 0.0597], ["O", 0.4262, 0.1568, 0.3977], ["Zn", 0.7423, 0.1708, 0.8919], ["N", 0.0059, 0.2342, 0.384], ["Zn", 0.5176, 0.4365, 0.4469], ["O", 0.2441, 0.821, 0.5775], ["O", 0.6314, 0.215, 0.9998], ["Zn", 0.7998, 0.3835, 0.8399], ["Zn", 0.4602, 0.913, 0.7136], ["N", 0.8086, 0.359, 0.5346], ["O", 0.775, 0.0809, 0.1687], ["O", 0.6193, 0.0078, 0.3364], ["Zn", 0.5312, 0.5641, 0.1319], ["Zn", 0.3177, 0.2841, 0.4176], ["Zn", 0.3458, 0.472, 0.0379], ["N", 0.0991, 0.2733, 0.1187], ["O", 0.7071, 0.2716, 0.7681], ["O", 0.0883, 0.5854, 0.8117], ["O", 0.8001, 0.6624, 0.097], ["O", 0.3283, 0.8233, 0.0427], ["O", 0.4632, 0.0008, 0.8933], ["O", 0.4924, 0.4292, 0.07], ["O", 0.5215, 0.5051, 0.2798], ["Zn", 0.9403, 0.3738, 0.6334], ["O", 0.7973, 0.898, 0.4611], ["Zn", 0.2989, 0.2804, 0.8456], ["Zn", 0.6909, 0.793, 0.745], ["Hf", 0.7899, 0.9821, 0.3], ["O", 0.7306, 0.0152, 0.8843], ["Zn", 0.4922, 0.1572, 0.933], ["O", 0.4256, 0.9562, 0.1954]]}, "structure_after_r2scan": {"lattice_angstrom": [[12.271, 0.402, 0.258], [0.402, 12.209, 0.088], [0.258, 0.088, 12.436]], "sites_fractional": [["N", 0.4518, 0.2495, 0.82], ["O", 0.4013, 0.7793, 0.763], ["Zn", 0.2129, 0.4914, 0.7998], ["Zn", 0.0621, 0.2208, 0.2515], ["O", 0.8675, 0.2683, 0.9205], ["Zn", 0.9571, 0.5206, 0.8974], ["O", 0.7465, 0.3534, 0.1306], ["O", 0.3931, 0.7259, 0.2814], ["O", 0.2639, 0.3609, 0.7181], ["O", 0.3501, 0.1428, 0.0467], ["Zn", 0.7051, 0.6966, 0.993], ["O", 0.8275, 0.4939, 0.3054], ["O", 0.6204, 0.5562, 0.4639], ["Zn", 0.0897, 0.7272, 0.3187], ["Zn", 0.5405, 0.3743, 0.8229], ["Zn", 0.6904, 0.2069, 0.1411], ["Zn", 0.7848, 0.5626, 0.6853], ["O", 0.2264, 0.1892, 0.5256], ["Zn", 0.3306, 0.7077, 0.6543], ["O", 0.0204, 0.739, 0.6584], ["Zn", 0.917, 0.7771, 0.1354], ["Zn", 0.5759, 0.0266, 0.16], ["O", 0.8354, 0.6319, 0.5428], ["Zn", 0.3153, 0.8067, 0.8862], ["N", 0.2091, 0.6445, 0.3988], ["Zn", 0.019, 0.0763, 0.6763], ["Zn", 0.2814, 0.6251, 0.2524], ["N", 0.9818, 0.035, 0.8186], ["Zn", 0.2743, 0.9886, 0.2778], ["O", 0.2606, 0.5744, 0.6542], ["Zn", 0.6837, 0.7782, 0.198], ["Zn", 0.5643, 0.6686, 0.5698], ["O", 0.818, 0.8517, 0.6875], ["N", 0.0266, 0.0105, 0.5343], ["Zn", 0.3707, 0.9771, 0.0332], ["O", 0.9271, 0.9084, 0.0388], ["Hf", 0.8892, 0.7762, 0.5556], ["O", 0.6458, 0.6244, 0.6897], ["O", 0.2185, 0.1294, 0.2295], ["Zn", 0.9044, 0.3206, 0.0647], ["O", 0.4563, 0.5104, 0.7847], ["Zn", 0.0564, 0.953, 0.9242], ["Zn", 0.439, 0.7922, 0.1427], ["O", 0.6512, 0.4699, 0.8974], ["Zn", 0.4998, 0.3566, 0.2309], ["O", 0.4171, 0.0387, 0.6455], ["Zn", 0.0484, 0.384, 0.4423], ["O", 0.2024, 0.4004, 0.3888], ["N", 0.0797, 0.4566, 0.5706], ["Zn", 0.8574, 0.2651, 0.4254], ["Zn", 0.1106, 0.3793, 0.0286], ["Zn", 0.0237, 0.5656, 0.6741], ["Zn", 0.4963, 0.9119, 0.3311], ["Zn", 0.2399, 0.416, 0.2412], ["Zn", 0.8617, 0.033, 0.5294], ["O", 0.1563, 0.8133, 0.8968], ["Zn", 0.6006, 0.8971, 0.9274], ["N", 0.0672, 0.7303, 0.165], ["Zn", 0.7809, 0.507, 0.4625], ["Zn", 0.5303, 0.6493, 0.3532], ["Hf", 0.2257, 0.5179, 0.5035], ["N", 0.9795, 0.4878, 0.046], ["Hf", 0.7253, 0.2393, 0.6256], ["O", 0.0251, 0.2414, 0.6915], ["O", 0.0081, 0.795, 0.4428], ["Zn", 0.0507, 0.9424, 0.3873], ["O", 0.9608, 0.0199, 0.2853], ["O", 0.1628, 0.1966, 0.901], ["N", 0.6305, 0.749, 0.8755], ["Zn", 0.6325, 0.3723, 0.0148], ["Zn", 0.5602, 0.6156, 0.8276], ["Zn", 0.0905, 0.5857, 0.106], ["Hf", 0.5866, 0.1656, 0.4033], ["O", 0.4225, 0.6922, 0.5063], ["O", 0.8125, 0.8472, 0.2448], ["Zn", 0.0066, 0.1913, 0.8529], ["Zn", 0.8444, 0.9768, 0.7792], ["O", 0.5485, 0.1709, 0.2223], ["Zn", 0.3779, 0.1704, 0.1994], ["O", 0.1864, 0.8728, 0.3277], ["Zn", 0.8711, 0.5358, 0.1612], ["Zn", 0.3443, 0.0649, 0.5158], ["Zn", 0.7826, 0.9722, 0.0342], ["Zn", 0.6983, 0.4299, 0.2705], ["O", 0.3589, 0.312, 0.2634], ["O", 0.6093, 0.3236, 0.3585], ["O", 0.5845, 0.2023, 0.5675], ["O", 0.6444, 0.9068, 0.0865], ["Zn", 0.165, 0.821, 0.079], ["Zn", 0.6518, 0.8691, 0.4691], ["Hf", 0.3021, 0.7831, 0.4287], ["Zn", 0.1597, 0.2992, 0.6344], ["O", 0.3835, 0.4242, 0.5089], ["N", 0.2423, 0.532, 0.1401], ["O", 0.5702, 0.7012, 0.112], ["Zn", 0.0881, 0.1462, 0.4776], ["Zn", 0.4724, 0.1653, 0.6952], ["Zn", 0.0076, 0.9882, 0.1422], ["O", 0.2383, 0.4073, 0.9379], ["Hf", 0.1807, 0.1408, 0.0531], ["O", 0.363, 0.9412, 0.4133], ["Zn", 0.3881, 0.449, 0.6678], ["N", 0.8951, 0.4855, 0.7609], ["O", 0.7695, 0.1357, 0.4209], ["Zn", 0.0949, 0.8664, 0.5816], ["Zn", 0.0864, 0.7414, 0.7947], ["O", 0.6019, 0.7861, 0.3438], ["O", 0.8127, 0.1049, 0.6583], ["O", 0.5889, 0.8302, 0.6046], ["N", 0.1414, 0.985, 0.0546], ["O", 0.4293, 0.1609, 0.4197], ["Zn", 0.7434, 0.1712, 0.8915], ["N", 0.008, 0.251, 0.3891], ["Zn", 0.526, 0.4413, 0.4451], ["O", 0.2424, 0.8234, 0.5767], ["O", 0.6238, 0.2123, 0.9987], ["Zn", 0.79, 0.3952, 0.8398], ["Zn", 0.4612, 0.8979, 0.6851], ["N", 0.8072, 0.3619, 0.5465], ["O", 0.7677, 0.0718, 0.1683], ["O", 0.6231, 0.0032, 0.3589], ["Zn", 0.5264, 0.5626, 0.1222], ["Zn", 0.3193, 0.2833, 0.4254], ["Zn", 0.3394, 0.4557, 0.0341], ["N", 0.0499, 0.2516, 0.1038], ["O", 0.6942, 0.2863, 0.773], ["O", 0.0842, 0.5851, 0.8215], ["O", 0.7986, 0.673, 0.1066], ["O", 0.3273, 0.8216, 0.0384], ["O", 0.4751, 0.9936, 0.9174], ["O", 0.4862, 0.4244, 0.0778], ["O", 0.5453, 0.5087, 0.2689], ["Zn", 0.9366, 0.3721, 0.6415], ["O", 0.805, 0.9026, 0.4656], ["Zn", 0.2943, 0.2678, 0.8481], ["Zn", 0.685, 0.7836, 0.732], ["Hf", 0.8004, 0.9918, 0.3066], ["O", 0.7301, 0.0135, 0.8907], ["Zn", 0.4936, 0.1489, 0.9345], ["O", 0.4256, 0.9583, 0.1911]]}, "run_times": ["r²SCAN and HSE06 on the channel's crystal in our DFT code (8 atoms): 44 s on 16 vCPUs (Intel Xeon).", "melt, quench and vibrations of the glass with PET-MAD, 6 runs (140 atoms): 2,527 to 3,465 s each on 4 vCPUs (AMD EPYC).", "r²SCAN relaxation of the glass in our DFT code, 6 runs (140 atoms): 494 to 1,724 s each on 16 vCPUs (AMD EPYC, Intel Xeon).", "levels of the glass in our DFT code, once with HSE06 and twice with dielectric-dependent PBE0, 6 runs (140 atoms): 813 to 2,065 s each on 16 vCPUs (AMD EPYC, Intel Xeon).", "melt and quench of the insulator on the channel with PET-MAD, 10 runs (273 atoms): 650 to 1,771 s each on 16 vCPUs (AMD EPYC, Intel Xeon).", "r²SCAN relaxation of the stack in our DFT code, 10 runs (273 atoms): 376 to 1,138 s each on 16 vCPUs (Intel Xeon)."]}